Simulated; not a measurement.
{"formula": "VGe2", "space_group": "I4/mcm", "property": "relaxed structure and formation energy", "method": {"name": "r²SCAN", "program": "dft", "known_error": "On magnetic metals in our tests, it missed measured formation enthalpies by 0.08 eV per atom and volumes by 2% on average. Its competing phases and elements may have used any of our builds. Put on one zero, their energies agreed within 0.13 meV per atom in nine of ten, but about one magnetic run in fifty ended in another state."}, "notes": ["A learned potential took the relaxation's first steps, and DFT finished it. No distortion of lower symmetry was looked for, except any that an order of spins or orbitals brings, so the crystal may be unstable against one.", "The hull is built from a list of measured and predicted phases of these elements, in the same method. Most of those were relaxed by a learned potential and then loosely by DFT, which in a few left the potential's cell as it was.", "In our tests the cohesive energies of 22 transition metals missed by 0.4 eV per atom on average, and a compound carries its elements' errors in proportion.", "The states at the Fermi level are averaged over about 0.1 eV.", "The formation energy is relative to bcc V and diamond Ge."], "caution": "Some of these results are doubtful; see the notes after them.", "structure": {"cell": {"a": 6.149, "c": 5.068}, "sites": [["V", "4a", 0, 0, 0.25], ["Ge", "8h", 0.1573, 0.6573, 0]], "relaxed_in": "r²SCAN", "before_relaxation": {"source": "a calculated one from the Alexandria database", "space_group": "I4/mcm", "cell": {"a": 6.178, "c": 5.009}, "sites": [["V", "4a", 0, 0, 0.25], ["Ge", "8h", 0.1583, 0.6583, 0]]}}, "values": {"formation_energy_eV_per_atom": -0.068, "energy_above_hull_meV_per_atom": 157, "cohesive_energy_eV_per_atom": 4.21, "band_gap_eV": 0.0, "states_at_fermi_level_per_eV_per_atom": 0.52, "unenhanced_sommerfeld_coefficient_mJ_per_K2_per_mol_of_atoms": 1.22, "density_g_per_cm3": 6.8, "volume_Å3_per_atom": 15.97, "magnetic_order": "antiferromagnetic", "kind_of_order_is_decided_in_this_method": true, "net_moment_μB_per_formula_unit": 0.0, "dimensions_of_bonding": 3, "is_polar": false, "nearest_neighbours_Å": {"V–V": 2.53, "V–Ge": 2.64}, "neighbours": {"V": "2 V at 2.53 Å and 8 Ge at 2.64 Å", "Ge": "4 V at 2.64 Å and 3 Ge (1 at 2.74 and 2 at 3.00 Å)"}, "lowest_mixture_of_other_formulas": [{"formula": "V5Ge3", "space_group": "I4/mcm", "share_of_atoms": 0.533, "formation_energy_eV_per_atom": -0.422, "structure_is_from": "the Materials Project"}, {"formula": "Ge", "share_of_atoms": 0.467}], "energy_above_that_mixture_meV_per_atom": 157}, "notes_on_the_results": {"notes": ["Another structure of this formula, one from the Materials Project in space group P6_222, lies 62 meV per atom below the crystal. That structure has a formation energy of −0.130 eV per atom and 14.4 Å³ per atom, and is listed with 9 atoms in its primitive cell. On its own mesh of k-points, that structure's gap is zero in r²SCAN.", "Only some starts reach its moments, and DFT often gives such a metal moments that the real one lacks, so this one's may not be real."]}, "run_times": {"relaxation_and_ground_state": ["The learned potential PET-OMat, first guess at the structure, which DFT may not use (6 atoms): 11 s on 4 vCPUs (Intel Xeon).", "r²SCAN single point, 21 runs: from 4 s (6 atoms, 320 k-points, light settings) to 35 s (6 atoms, 10×10×10 k-mesh, spin-polarised) on 4 vCPUs (Intel Xeon), summing to 3.9 min.", "r²SCAN single point, 3 runs (12 atoms, spin-polarised): from 9 s to 13 s (both of those: 180 k-points, light settings) on 16 vCPUs (AMD EPYC), summing to 31 s.", "r²SCAN relaxation, 3 runs (6 atoms, 360 k-points): from 9 s (4 steps) to 18 s (spin-polarised, 6 steps) on 4 vCPUs (Intel Xeon), summing to 45 s.", "r²SCAN relaxation, 3 runs: from 7 s (6 atoms, 10×10×10 k-mesh, 5 steps) to 19 s (12 atoms, 200 k-points, spin-polarised, 6 steps) on 16 vCPUs, summing to 38 s.", "r²SCAN single point with band energies (12 atoms, 448 k-points, bands at 138 k-points, spin-polarised): 21 s on 16 vCPUs (AMD EPYC).", "Together these used 43 vCPU-minutes."]}}